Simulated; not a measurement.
{"formula": "La13Gd3O24", "space_group": "C2", "property": "dielectric response", "method": {"name": "r²SCAN finite displacements for the vibrations and the Born charges, by forces and Berry phases, and HSE06 perturbation theory for the electronic permittivity, at 0 K, in its magnetic order", "program": "dft", "known_error": "In our tests of this method on magnetic insulators in which HSE06 gave a value, most of them with a U, the electronic permittivity was typically 5% from the measured one (12 crystals, whose mean errors reached 10%), and the static one typically 7% (15, many measured at room temperature, whose mean errors reached 21%)."}, "notes": ["Perturbation theory here doesn't take r²SCAN with spin, so the electronic permittivity is HSE06's, on the same structure.", "The indices and the reflectance, at normal incidence, hold well below the gap and above the vibrations, and the polarisability is by Clausius and Mossotti's relation. A single permittivity is a mean over directions, and the single index and the reflectance follow from the mean electronic permittivity. The principal indices are listed lowest first, and the birefringence is their spread.", "Tensors have x along a and y in the plane of a and b, and a Born tensor is that of the atom at its site's listed position, with a row for each direction of the field. An element's sites are numbered in the structure's order.", "The listed frequencies are harmonic, at Γ and transverse, with each degenerate set given once. Stability away from Γ wasn't calculated.", "The static permittivity is for a cell that keeps its shape, so it leaves out any part from a piezoelectric strain.", "The remaining notes are on the crystal's structure and ground state.", "The gap in r²SCAN is typically 20 to 30% too narrow, by our tests.", "r²SCAN can choose the wrong magnetic order, or give one to a crystal that really has none."], "caution": "The crystal's structure or ground state is in some doubt; see the notes after the results.", "values": {"static_permittivity": 16.8, "electronic_permittivity": 3.74, "ionic_permittivity": 13.0, "refractive_index": 1.93, "principal_refractive_indices": [1.931, 1.933, 1.934], "birefringence": 0.003, "reflectance_below_the_gap": 0.101, "electronic_polarisability_Å3_per_formula_unit": 81.4, "static_permittivity_tensor": [[16.8, 0, -0.1], [0, 16.7, 0], [-0.1, 0, 16.8]], "electronic_permittivity_tensor": [[3.73, 0, 0], [0, 3.74, 0], [0, 0, 3.73]], "born_charges_e": [{"site": "La1", "mean": 3.98, "tensor": [[4.5, 0, -0.12], [0, 3.78, 0], [-0.17, 0, 3.65]]}, {"site": "La2", "mean": 3.96, "tensor": [[3.67, 0, -0.17], [0, 3.77, 0], [-0.12, 0, 4.44]]}, {"site": "La3", "mean": 3.98, "tensor": [[3.62, 0, -0.18], [0, 3.82, 0], [-0.13, 0, 4.49]]}, {"site": "La4", "mean": 4.07, "tensor": [[4.59, 0.05, -0.02], [0.1, 4.11, 0.79], [0.01, 0.78, 3.51]]}, {"site": "La5", "mean": 4.06, "tensor": [[3.49, -0.75, 0.04], [-0.73, 4.1, -0.04], [0.01, -0.01, 4.58]]}, {"site": "La6", "mean": 3.97, "tensor": [[3.9, 0.26, -0.03], [0.29, 4.12, -0.32], [-0.03, -0.29, 3.88]]}, {"site": "La7", "mean": 3.97, "tensor": [[3.98, 0.3, 0.13], [0.25, 3.98, 0.27], [0.13, 0.29, 3.96]]}, {"site": "La8", "mean": 3.96, "tensor": [[3.95, 0.28, 0.19], [0.25, 3.91, 0.27], [0.19, 0.29, 4.01]]}, {"site": "Gd1", "mean": 3.72, "tensor": [[4.22, 0, -0.11], [0, 3.51, 0], [-0.16, 0, 3.43]]}, {"site": "Gd2", "mean": 3.72, "tensor": [[3.61, -0.24, -0.1], [-0.27, 3.94, 0.25], [-0.1, 0.19, 3.61]]}, {"site": "O1", "mean": -2.61, "tensor": [[-2.51, 0.38, -0.04], [0.3, -2.85, 0.05], [0, 0.03, -2.47]]}, {"site": "O2", "mean": -2.67, "tensor": [[-2.55, -0.03, 0], [-0.05, -2.91, -0.34], [-0.03, -0.38, -2.53]]}, {"site": "O3", "mean": -2.64, "tensor": [[-2.48, -0.41, -0.04], [-0.39, -2.9, -0.04], [0, 0, -2.54]]}, {"site": "O4", "mean": -2.64, "tensor": [[-2.55, -0.02, 0], [0.03, -2.92, 0.41], [-0.04, 0.42, -2.47]]}, {"site": "O5", "mean": -2.66, "tensor": [[-3.0, 0.11, -0.19], [0.16, -2.51, 0.16], [-0.19, 0.18, -2.45]]}, {"site": "O6", "mean": -2.66, "tensor": [[-2.45, -0.16, -0.21], [-0.15, -2.5, -0.17], [-0.2, -0.13, -3.03]]}, {"site": "O7", "mean": -2.55, "tensor": [[-2.34, 0.09, -0.14], [0.11, -2.4, 0.23], [-0.2, 0.13, -2.92]]}, {"site": "O8", "mean": -2.64, "tensor": [[-2.46, 0.17, 0.19], [0.18, -2.5, -0.15], [0.23, -0.19, -2.96]]}, {"site": "O9", "mean": -2.61, "tensor": [[-2.96, -0.12, -0.19], [-0.2, -2.47, -0.15], [-0.14, -0.13, -2.4]]}, {"site": "O10", "mean": -2.64, "tensor": [[-2.94, 0.2, 0.23], [0.16, -2.52, -0.22], [0.19, -0.19, -2.48]]}, {"site": "O11", "mean": -2.62, "tensor": [[-2.44, -0.2, 0.2], [-0.26, -2.55, 0.2], [0.25, 0.22, -2.87]]}, {"site": "O12", "mean": -2.62, "tensor": [[-2.84, -0.24, 0.26], [-0.21, -2.57, 0.28], [0.21, 0.23, -2.44]]}], "infrared_active_frequencies_cm-1": [74, 78, 80, 80, 88, 89, 89, 91, 93, 94, 94, 95, 109, 110, 111, 113, 119, 119, 120, 125, 127, 127, 130, 132, 134, 139, 141, 141, 141, 144, 163, 167, 167, 172, 173, 175, 176, 176, 177, 178, 180, 181, 216, 216, 218, 224, 227, 231, 243, 244, 245, 249, 250, 251, 252, 254, 256, 256, 259, 262, 263, 264, 266, 277, 278, 279, 280, 281, 281, 284, 285, 289, 292, 295, 298, 302, 306, 307, 310, 310, 311, 315, 316, 317, 327, 329, 330, 332, 338, 349, 351, 353, 355, 360, 361, 363, 370, 373, 376, 381, 383, 386, 453, 476, 480, 482, 500, 500, 501, 504, 509, 513, 521, 522, 522, 525, 529], "permittivity_that_each_adds": [0.0, 0.05, 0.02, 0.04, 0.0, 0.0, 0.0, 0.0, 0.0, 0.01, 0.01, 0.0, 0.01, 0.01, 0.0, 0.0, 0.01, 0.0, 0.01, 0.03, 0.04, 0.04, 0.0, 0.0, 0.01, 0.0, 0.01, 0.0, 0.0, 0.0, 0.0, 0.01, 0.01, 0.07, 0.0, 0.02, 0.04, 0.01, 0.0, 0.01, 0.02, 0.0, 0.24, 0.08, 0.03, 1.86, 1.84, 2.02, 0.32, 0.02, 0.01, 0.06, 0.05, 0.3, 0.11, 0.24, 0.0, 0.24, 0.0, 0.03, 0.2, 0.05, 0.09, 0.01, 0.25, 0.01, 0.17, 0.15, 0.14, 0.0, 0.24, 0.94, 1.08, 1.29, 0.05, 0.0, 0.02, 0.0, 0.03, 0.0, 0.0, 0.01, 0.03, 0.01, 0.02, 0.03, 0.04, 0.04, 0.03, 0.0, 0.02, 0.0, 0.0, 0.0, 0.0, 0.01, 0.0, 0.0, 0.01, 0.0, 0.01, 0.0, 0.0, 0.0, 0.0, 0.0, 0.02, 0.03, 0.01, 0.0, 0.0, 0.0, 0.0, 0.0, 0.0, 0.0, 0.0], "other_optical_frequencies_cm-1": [], "highest_polar_longitudinal_frequency_cm-1": 561}, "structure": {"cell": {"a": 15.914, "b": 11.255, "c": 11.277, "beta": 134.92}, "sites": [["La", "2a", 0, 0, 0], ["La", "2a", 0, 0.4972, 0], ["La", "2b", 0, 0.0515, 0.5], ["La", "4c", 0.0045, 0.7734, 0.7559], ["La", "4c", 0.0058, 0.2796, 0.7512], ["La", "4c", 0.2204, 0.5272, 0.4723], ["La", "4c", 0.2484, 0.2778, 0.7216], ["La", "4c", 0.2492, 0.7745, 0.779], ["Gd", "2b", 0, 0.5575, 0.5], ["Gd", "4c", 0.2199, 0.0256, 0.9707], ["O", "4c", 0.0974, 0.4093, 0.4926], ["O", "4c", 0.1025, 0.6477, 0.2123], ["O", "4c", 0.1031, 0.1473, 0.9883], ["O", "4c", 0.1031, 0.9046, 0.7172], ["O", "4c", 0.1271, 0.1387, 0.4789], ["O", "4c", 0.1279, 0.9152, 0.276], ["O", "4c", 0.1305, 0.6265, 0.7777], ["O", "4c", 0.1327, 0.6741, 0.5146], ["O", "4c", 0.1338, 0.4204, 0.983], ["O", "4c", 0.1382, 0.3761, 0.2618], ["O", "4c", 0.1443, 0.8831, 0.02], ["O", "4c", 0.1459, 0.1674, 0.7699]], "relaxed_in": "r²SCAN", "starting_structure": "a guess, made by putting other elements into another crystal's structure, and relaxing or resizing it with learned potentials"}, "ground_state": {"method": "r²SCAN", "program": "dft", "energy_above_hull_meV_per_atom": 10, "magnetic_order": "ferrimagnetic", "kind_of_order_is_decided_in_this_method": false}, "notes_on_the_results": {"notes": ["Of the 13.0 that the ions add to the mean permittivity, 2.02 comes from the vibration at 231 cm⁻¹ (kinetic energy 84% O and 14% La), 1.86 from that at 224 cm⁻¹ (75% O and 21% La) and 1.84 from that at 227 cm⁻¹ (81% O and 18% La). The lowest vibration that adds 0.1 or more is at 216 cm⁻¹ (73% La, 17% O and 11% Gd), and adds 0.24. The polar vibrations' mean frequency, weighted by what each adds and taken over inverse squares, is 238 cm⁻¹. That leaves out those under 80 cm⁻¹, which together add only 0.07.", "The lowest optical vibration's kinetic energy is 90% La, and the highest one's 97% O.", "For comparison, the crystal was relaxed again and calculated wholly in PBEsol. Its volume there is 2.5% smaller. Its gap on the k-mesh is then 3.37 eV. That gives a mean electronic permittivity of 4.38 and a static one of 17.2, with the lowest vibration at 74 cm⁻¹. That relaxation, and any run in PBEsol with phonons or Berry phases, count in this record's times, but not in its values.", "The remaining notes are on the crystal's structure and ground state.", "The magnetic order is undecided, since the lowest states are too close to rank with confidence."]}, "run_times": {"this_property": ["r²SCAN finite-difference Γ-point phonons with their ground state (40 atoms, 16 k-points, spin-polarised): 54 min on 16 vCPUs (Intel Xeon).", "r²SCAN single point with Berry-phase polarisation, 121 runs (40 atoms, 3×3×3 k-mesh, spin-polarised): 34 s to 3.0 min each on 16 vCPUs, summing to 2.7 h.", "HSE06 single point (40 atoms, 4 k-points, spin-polarised): 48 s on 16 vCPUs (AMD EPYC).", "HSE06 DFPT permittivity and Born charges with their ground state (40 atoms, 4 k-points, further k-points of its own for the field's response, spin-polarised): 15 min on 32 vCPUs (Intel Xeon).", "PBEsol single point, 2 runs (40 atoms, spin-polarised): 19 s (16 k-points) and 56 s (4×4×4 k-mesh) on 16 vCPUs (AMD EPYC).", "PBEsol relaxation (40 atoms, 16 k-points, spin-polarised, 5 steps): 24 s on 16 vCPUs (AMD EPYC).", "PBEsol single point with band energies, 2 runs (40 atoms, 4×4×4 k-mesh, spin-polarised): 72 s (bands at 10 k-points) and 2.2 min (bands at 54 k-points) on 16 vCPUs (AMD EPYC).", "PBEsol DFPT Γ-point phonons, permittivity and Born charges with their ground state (40 atoms, 16 k-points, further k-points of its own for the field's response, spin-polarised): 8.2 min on 16 vCPUs (Intel Xeon).", "Together these used 69 vCPU-hours."]}}